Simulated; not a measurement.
{"formula": "RbAuTlSb", "space_group": "Amm2", "property": "relaxed structure and formation energy", "method": {"name": "r²SCAN+rVV10", "program": "our DFT code"}, "notes": ["The values with spin–orbit coupling rest on a further run, with no atom moved. All the others leave it out. In our tests on six compounds, our DFT code and VASP differed by 0.01 eV per atom on average in the coupling's effect on the formation energy.", "The hull is built from a list of measured and predicted phases of these elements, in the same method. Most of those were relaxed by a learned potential and then loosely by DFT, which in a few left the potential's cell as it was.", "In our tests the cohesive energies of 22 transition metals missed by 0.4 eV per atom on average, and a compound carries its elements' errors in proportion.", "Without spin–orbit coupling, which lowers free atoms of Tl, Pb, Bi and Po, the cohesive energy is too high.", "The states at the Fermi level are averaged over about 0.1 eV.", "A label such as Sb1 counts that element's sites, in the structure's order.", "The formation energy is relative to bcc Rb, fcc Au, hcp Tl and rhombohedral Sb.", "Our list of phases has no other structure of this formula, so none was compared."], "structure": {"cell": {"a": 6.693, "b": 10.82, "c": 7.193}, "sites": [["Rb", "4d", 0, 0.1722, 0], ["Au", "4c", 0.2804, 0, 0.3205], ["Tl", "4e", 0.5, 0.1667, 0.6126], ["Sb", "2a", 0, 0, 0.5771], ["Sb", "2b", 0.5, 0, 0.0061]], "relaxed_in": "r²SCAN+rVV10", "before_relaxation": {"source": "a calculated one from the Open Quantum Materials Database", "space_group": "Amm2", "cell": {"a": 6.561, "b": 10.945, "c": 7.594}, "sites": [["Rb", "4d", 0, 0.1768, 0], ["Au", "4c", 0.2639, 0, 0.3365], ["Tl", "4e", 0.5, 0.161, 0.6438], ["Sb", "2a", 0, 0, 0.6051], ["Sb", "2b", 0.5, 0, 0.044]]}}, "values": {"formation_energy_eV_per_atom": -0.28, "energy_above_hull_meV_per_atom": 75, "cohesive_energy_eV_per_atom": 2.73, "band_gap_eV": 0.0, "states_at_fermi_level_per_eV_per_atom": 0.15, "unenhanced_sommerfeld_coefficient_mJ_per_K2_per_mol_of_atoms": 0.35, "density_g_per_cm3": 7.76, "volume_Å3_per_atom": 32.56, "magnetic_order": "none", "formation_energy_with_spin_orbit_eV_per_atom": -0.26, "band_gap_with_spin_orbit_eV": 0.0, "states_at_fermi_level_with_spin_orbit_per_eV_per_atom": 0.14, "dimensions_of_bonding": 3, "is_polar": true, "nearest_neighbours_Å": {"Au–Sb": 2.63, "Au–Tl": 3.14, "Rb–Au": 3.51}, "neighbours": {"Rb": "2 Au at 3.51 Å, 4 Sb (1 at 3.57, 1 at 3.59 and 2 at 3.83 Å), 3 Rb (1 at 3.73 and 2 at 3.97 Å) and 4 Tl (2 at 3.86 and 2 at 4.36 Å) [2 more Au at 4.22 Å]", "Au": "2 Sb at 2.63 and 2.70 Å, 1 Au at 2.94 Å, 2 Tl at 3.14 Å and 2 Rb at 3.51 Å", "Tl": "2 Au at 3.14 Å, 4 Sb (1 at 3.36, 1 at 3.69 and 2 at 3.81 Å), 3 Tl (1 at 3.61 and 2 at 4.02 Å) and 4 Rb (2 at 3.86 and 2 at 4.36 Å) [2 more Au at 4.17 Å]", "Sb1": "2 Au at 2.63 Å (91° apart) and 4 Rb (2 at 3.57 and 2 at 3.59 Å)", "Sb2": "2 Au at 2.70 Å (66° apart), 4 Tl (2 at 3.36 and 2 at 3.69 Å) and 4 Rb at 3.83 Å"}, "lowest_mixture_of_other_formulas": [{"formula": "RbAuSb", "space_group": "Cmcm", "share_of_atoms": 0.75, "formation_energy_eV_per_atom": -0.474, "structure_is_from": "our own calculations"}, {"formula": "Tl", "share_of_atoms": 0.25}], "energy_above_that_mixture_meV_per_atom": 75}, "notes_on_the_results": {"notes": ["DFT reaches this structure both by itself and after a learned potential has taken the relaxation's first steps. No distortion of lower symmetry was looked for, except any that an order of spins or orbitals brings, so the crystal may be unstable against one.", "No moments survive from a start with parallel spins.", "It has no gap, as the valence and conduction bands overlap, by at least 0.65 eV.", "With spin–orbit coupling it has no gap, as the valence and conduction bands overlap by at least 0.68 eV. Without it there is none, as they overlap by at least 0.65 eV. The two overlaps come from different k-points, so a change in them needn't all be the coupling's."], "on_the_method": {"known_error": "On compounds with a large volume per atom in our tests, it missed measured formation enthalpies by 0.06 eV per atom and volumes by 1.7% on average. Its competing phases and elements may have used any of our builds. Put on one zero, their energies agreed within 0.13 meV per atom in nine of ten, but about one magnetic run in fifty ended in another state."}}, "run_times": {"relaxation_and_ground_state": ["The learned potential PET-MAD, first guess at the structure, which DFT may not use (8 atoms): 11 s on 4 vCPUs (Intel Xeon).", "Our DFT code, r²SCAN+rVV10 single point, 4 runs (8 atoms): from 16 s (128 k-points, light settings) to 32 s (128 k-points, spin-polarised, light settings) on 4 vCPUs (Intel Xeon), summing to 1.7 min.", "Our DFT code, r²SCAN+rVV10 single point (8 atoms, 360 k-points): 10 s on 16 vCPUs (Intel Xeon).", "Our DFT code, r²SCAN+rVV10 relaxation (8 atoms, 150 k-points, 6 steps): 8 s on 16 vCPUs (AMD EPYC).", "Our DFT code, r²SCAN+rVV10 relaxation (8 atoms, 60 k-points, 5 steps): 33 s on 4 vCPUs (Intel Xeon).", "Our DFT code, r²SCAN+rVV10 single point with band energies, 2 runs (8 atoms, 180 k-points): 16 s (bands at 154 k-points) and 34 s (bands at 487 k-points) on 16 vCPUs (Intel Xeon).", "Our DFT code, r²SCAN+rVV10 single point with band energies (8 atoms, 180 k-points, bands at 20 k-points): 30 s on 4 vCPUs (Intel Xeon).", "Our DFT code, r²SCAN+rVV10 single point with density of states (8 atoms, 105 k-points, 840-point k-mesh for the density of states): 23 s on 16 vCPUs (Intel Xeon).", "Our DFT code, r²SCAN+rVV10+SOC single point with density of states (8 atoms, 105 k-points, 840-point k-mesh for the density of states): 52 s on 16 vCPUs (Intel Xeon).", "Our DFT code, r²SCAN+rVV10+SOC single point with band energies (8 atoms, 105 k-points, bands at 10 k-points): 20 s on 16 vCPUs (Intel Xeon).", "Together these used 55 vCPU-minutes."]}}